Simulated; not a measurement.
{"material": "amorphous Si₉₁Zr₉ oxynitride with 39% N", "family": "silicate glasses and oxynitrides", "design": {"base": "Si", "second": "Zr", "second_percent": 9, "third": null, "third_percent": 0, "fourth": null, "fourth_percent": 0, "nitrogen": 39}, "nominal_atomic_percent": {"N": 24.41, "O": 38.18, "Si": 34.04, "Zr": 3.37}, "method": "One cell of this glass, which learned potentials quenched from the melt and DFT then relaxed. One cell's values scatter about the glass's. Springs kept the hot anions from pairing. So fast a quench leaves more disorder than a real glass has, and the composition may really crystallise or unmix. VASP then calculated the cells in r²SCAN+rVV10 at one k-point, without spin. A cell counts as relaxed if no force is over 0.15 eV/Å. A learned potential proposes how the ions follow a strain or a field, and directions in which it slides are pinned. That can leave one cell's modulus a fifth too high. The moduli are Voigt's averages, an upper bound. Neighbours are counted within 1.32 times the cation's usual distance to its three nearest anions, and their means are over the cations. The mean bond length averages each kind of bond's median. The formation energy is from the elements' crystals and molecules, whose runs had their own cutoff and k-meshes, with no correction. The electrons' responses are plain r²SCAN's. The spectrum is of independent electrons on a finer mesh, with the empty bands raised by HSE06's shift. Tauc's line is fitted where α is 30,000 to 200,000 per cm, and no gap is given where it ends well below the cells' lowest transitions. The index is at 633 nm, from ε∞ in a finite field, with that spectrum's dispersion.", "check_against_measurements": {"summary": "Against measurements on dense films and bulk glasses of oxides and oxynitrides, this method's mean error, and its root-mean-square error in a change, were: density 1% low and 5% (45 cases); Young's modulus 18% low and 21% (29 cases); index 1% high and 3% (34 cases); dielectric constant κ 3% low and 37% (76 cases); Tauc gap 13% low and 23% (31 cases, and 1 with no value). Over amorphous materials of all sorts, they were 1% high and 2% for 50 bond lengths, and 1% high and 13% for 53 coordination numbers. No formation energy or thermal conductivity was compared.", "properties": {"density": {"bar": "met", "least_change_taken_as_resolved": "12%"}, "Young's modulus": {"bar": "missed, with an error in a change of 21% (23% among films), against a bar of 11% and 64% for predicting no change", "least_change_taken_as_resolved": "26%"}, "refractive index": {"bar": "missed, with an error in a change of 4.1% among films, against a bar of 3.5% and 19% for predicting no change", "least_change_taken_as_resolved": "7%"}, "dielectric constant κ": {"bar": "missed, with an error in a change of 37% (45% among films), against a bar of 15% and 90% for predicting no change", "least_change_taken_as_resolved": "57%"}, "Tauc gap": {"bar": "missed, with an error in a change of 23%, against a bar of 9% and 39% for predicting no change", "least_change_taken_as_resolved": "26%"}, "mean bond length": {"bar": "missed, with an error in a change of 2.7% among films, against a bar of 2% and 22% for predicting no change", "least_change_taken_as_resolved": "4%"}, "mean coordination number": {"bar": "missed, with an error in a change of 13% (15% among films), against a bar of 10% and 69% for predicting no change", "least_change_taken_as_resolved": "17%"}}}, "atoms_in_the_cell": {"N": 24, "O": 38, "Si": 33, "Zr": 4}, "density_g_per_cm3": 2.746, "youngs_modulus_gpa": 110.884, "mean_coordination": 4.108, "mean_bond_length_angstrom": 1.728, "formation_energy_ev_per_atom": -2.208, "bulk_modulus_gpa": 68.95, "shear_modulus_gpa": 45.003, "failures": [], "structure_from_the_learned_potential": {"cubic_cell_side_angstrom": 11.064, "positions_angstrom": {"N": [[11.04, 6.916, 6.855], [7.783, 10.546, 8.201], [3.691, 4.618, 7.869], [0.924, 4.55, 8.224], [9.976, 0.521, 9.387], [4.878, 6.718, 6.316], [2.292, 6.005, 5.968], [2.63, 0.058, 6.211], [3.223, 9.204, 10.803], [5.817, 9.079, 9.958], [4.985, 8.767, 1.89], [5.376, 3.208, 9.604], [9.453, 1.158, 1.038], [8.868, 1.883, 7.104], [9.653, 4.757, 6.497], [9.999, 2.215, 4.963], [0.916, 8.894, 5.732], [3.647, 7.46, 3.954], [2.965, 6.711, 1.498], [8.017, 10.103, 10.916], [2.115, 8.971, 2.051], [7.787, 1.648, 9.869], [1.297, 0.635, 4.073], [0.461, 2.278, 2.338]], "O": [[6.589, 8.882, 6.817], [8.425, 6.624, 1.408], [5.929, 5.769, 8.601], [7.324, 10.746, 2.317], [9.317, 3.726, 1.292], [2.24, 0.435, 1.227], [6.099, 6.539, 2.802], [2.13, 3.3, 6.047], [7.225, 5.0, 10.605], [7.5, 6.553, 6.186], [0.591, 10.094, 10.836], [1.013, 6.973, 3.864], [8.608, 6.039, 3.969], [8.232, 10.886, 5.557], [5.018, 2.294, 4.772], [8.159, 7.948, 9.325], [3.828, 4.094, 1.644], [0.058, 9.251, 8.42], [4.569, 5.566, 10.758], [9.886, 5.736, 9.173], [3.832, 1.708, 7.758], [6.16, 8.314, 4.484], [7.766, 3.905, 5.322], [6.63, 2.734, 0.916], [3.879, 7.464, 8.714], [1.627, 0.309, 8.759], [5.369, 0.786, 10.998], [2.567, 2.87, 9.588], [10.862, 0.025, 6.215], [9.829, 0.211, 3.418], [4.271, 4.859, 4.373], [8.008, 2.09, 3.0], [9.221, 8.811, 6.59], [0.163, 3.062, 10.684], [3.92, 10.117, 8.344], [3.215, 2.088, 3.117], [1.934, 4.974, 10.882], [7.111, 4.431, 2.589]], "Si": [[5.21, 7.835, 3.26], [8.574, 0.636, 2.47], [3.921, 3.082, 8.705], [1.089, 7.163, 5.535], [5.778, 4.86, 9.939], [9.09, 3.207, 6.043], [2.975, 0.24, 7.846], [1.926, 9.978, 0.674], [1.217, 10.573, 5.478], [10.764, 8.595, 6.989], [7.407, 9.397, 9.482], [10.608, 5.498, 7.734], [8.383, 5.431, 5.476], [2.187, 4.609, 7.011], [10.862, 1.476, 3.728], [1.324, 3.889, 9.835], [6.268, 2.036, 10.518], [4.526, 6.187, 7.905], [7.628, 6.028, 2.662], [10.482, 2.574, 0.987], [3.539, 8.3, 1.142], [8.867, 0.473, 10.707], [3.771, 6.221, 5.121], [4.238, 8.937, 9.405], [2.226, 7.482, 2.901], [8.542, 1.01, 8.489], [9.488, 0.823, 5.87], [7.933, 9.776, 6.725], [6.277, 7.585, 5.931], [1.92, 1.318, 2.528], [7.872, 3.208, 1.84], [3.297, 5.272, 0.686], [0.287, 10.602, 9.303]], "Zr": [[8.556, 6.423, 10.446], [3.176, 1.834, 5.253], [4.96, 3.514, 3.188], [6.1, 10.169, 0.757]]}}, "structure_relaxed_by_dft": {"cubic_cell_side_angstrom": 11.058, "positions_angstrom": {"N": [[11.036, 6.915, 6.862], [7.785, 10.544, 8.194], [3.695, 4.608, 7.85], [0.927, 4.539, 8.21], [9.975, 0.529, 9.388], [4.852, 6.72, 6.315], [2.272, 5.985, 5.951], [2.619, 0.054, 6.211], [3.225, 9.204, 10.794], [5.823, 9.064, 9.956], [4.976, 8.754, 1.884], [5.383, 3.219, 9.605], [9.461, 1.147, 1.045], [8.857, 1.876, 7.092], [9.633, 4.763, 6.519], [9.999, 2.233, 4.961], [0.908, 8.886, 5.723], [3.63, 7.455, 3.949], [2.937, 6.7, 1.495], [8.021, 10.076, 10.914], [2.11, 8.961, 2.035], [7.786, 1.642, 9.875], [1.303, 0.639, 4.066], [0.471, 2.286, 2.33]], "O": [[6.576, 8.879, 6.835], [8.425, 6.646, 1.427], [5.931, 5.77, 8.601], [7.321, 10.745, 2.307], [9.319, 3.725, 1.282], [2.253, 0.44, 1.225], [6.108, 6.547, 2.838], [2.136, 3.278, 6.032], [7.23, 5.018, 10.63], [7.472, 6.559, 6.179], [0.593, 10.091, 10.829], [0.998, 6.965, 3.859], [8.618, 6.037, 3.988], [8.209, 10.884, 5.542], [5.047, 2.271, 4.742], [8.165, 7.934, 9.293], [3.807, 4.072, 1.638], [0.059, 9.26, 8.407], [4.564, 5.571, 10.763], [9.895, 5.725, 9.19], [3.848, 1.7, 7.752], [6.122, 8.346, 4.499], [7.75, 3.907, 5.328], [6.621, 2.73, 0.931], [3.876, 7.459, 8.712], [1.634, 0.313, 8.754], [5.361, 0.779, 10.984], [2.579, 2.864, 9.575], [10.847, 0.024, 6.2], [9.827, 0.225, 3.44], [4.271, 4.846, 4.377], [8.016, 2.097, 2.999], [9.206, 8.807, 6.58], [0.171, 3.047, 10.667], [3.928, 10.117, 8.343], [3.233, 2.082, 3.111], [1.932, 4.964, 10.865], [7.118, 4.443, 2.59]], "Si": [[5.197, 7.84, 3.267], [8.576, 0.638, 2.473], [3.935, 3.082, 8.694], [1.077, 7.153, 5.532], [5.786, 4.872, 9.95], [9.081, 3.21, 6.05], [2.981, 0.241, 7.839], [1.932, 9.977, 0.668], [1.211, 10.564, 5.47], [10.749, 8.595, 6.982], [7.413, 9.385, 9.473], [10.606, 5.496, 7.744], [8.371, 5.438, 5.497], [2.187, 4.594, 6.995], [10.865, 1.498, 3.727], [1.327, 3.877, 9.813], [6.264, 2.038, 10.516], [4.521, 6.176, 7.903], [7.636, 6.036, 2.683], [10.483, 2.57, 0.977], [3.533, 8.281, 1.129], [8.866, 0.456, 10.712], [3.757, 6.209, 5.112], [4.244, 8.929, 9.399], [2.214, 7.479, 2.901], [8.539, 1.016, 8.488], [9.473, 0.825, 5.843], [7.918, 9.777, 6.718], [6.246, 7.593, 5.938], [1.927, 1.329, 2.523], [7.873, 3.218, 1.838], [3.286, 5.263, 0.688], [0.289, 10.61, 9.295]], "Zr": [[8.575, 6.444, 10.46], [3.195, 1.822, 5.24], [4.97, 3.504, 3.174], [6.091, 10.162, 0.761]]}}, "run_times": ["melt and quench on the learned potential PET-MAD-S 1.6 (with VASP's single points, to correct its pressure), 6 runs (96 to 99 atoms): 3,021 to 7,133 s each on 4 vCPUs (AMD EPYC, Intel Xeon).", "r²SCAN+rVV10 relaxation in VASP, 6 runs (96 to 99 atoms): 224 to 471 s each on 16 vCPUs (AMD EPYC, Intel Xeon).", "r²SCAN response to a field in VASP, 4 runs (96 to 99 atoms): 612 to 1,815 s each on 16 vCPUs (AMD EPYC, Intel Xeon).", "r²SCAN+rVV10 force constants in VASP, 4 runs (96 to 99 atoms): 315 to 1,145 s each on 16 vCPUs (AMD EPYC, Intel Xeon).", "r²SCAN+rVV10 elastic constants in VASP, 6 runs (96 to 99 atoms): 576 to 1,153 s each on 16 vCPUs (AMD EPYC, Intel Xeon).", "HSE06 levels in VASP, 4 runs (96 to 99 atoms): 94 to 166 s each on 16 vCPUs (AMD EPYC, Intel Xeon).", "r²SCAN optical spectrum in VASP, 4 runs (96 to 99 atoms): 289 to 758 s each on 16 vCPUs (AMD EPYC, Intel Xeon)."]}